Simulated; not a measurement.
{"formula": "C9H10O4", "space_group": "P2_1", "property": "electric field gradients and quadrupole couplings", "method": {"name": "r²SCAN+rVV10", "program": "dft", "known_error": "In our tests on 74 crystals, 83 quadrupole couplings of various elements lay typically 10% from the measured ones, and within 25% four times in five, though small ones can be far off."}, "notes": ["The gradients are for atoms at rest. Vzz is the tensor's principal value of largest size. A coupling is the size of eQVzz/h, for the isotope's tabulated quadrupole moment Q (Stone, IAEA, INDC(NDS)-0833, 2021). A site's number counts its element's sites in the structure's order.", "Our tests had no ²H. Where water or a CH₃, NH₃ or NH₄ group turns, a measured coupling is an average, and can be far smaller.", "The remaining notes are on the crystal's structure and ground state.", "In a crystal of molecules, the gap in r²SCAN+rVV10 was typically 35 to 45% narrower than by G₀W₀ in our tests."], "caution": "Some of these results are doubtful; see the notes after them.", "structure": {"cell": {"a": 6.094, "b": 11.279, "c": 6.634, "beta": 114.58}, "sites": [["C", "2a", 0.0132, 0, 0.4033], ["C", "2a", 0.0379, 0.067, 0.7565], ["C", "2a", 0.079, 0.5019, 0.4363], ["C", "2a", 0.2241, 0.0608, 0.4386], ["C", "2a", 0.2477, 0.1297, 0.7913], ["C", "2a", 0.3428, 0.1245, 0.6335], ["C", "2a", 0.328, 0.8094, 0.0496], ["C", "2a", 0.3307, 0.7597, 0.6901], ["C", "2a", 0.402, 0.7158, 0.9253], ["H", "2a", 0.0312, 0.5697, 0.1172], ["H", "2a", 0.0469, 0.8561, 0.097], ["H", "2a", 0.1358, 0.7711, 0.6065], ["H", "2a", 0.2412, 0.4524, 0.4623], ["H", "2a", 0.2584, 0.4089, 0.8104], ["H", "2a", 0.2947, 0.0578, 0.3134], ["H", "2a", 0.308, 0.6332, 0.9263], ["H", "2a", 0.3854, 0.6941, 0.6002], ["H", "2a", 0.4191, 0.8441, 0.6915], ["H", "2a", 0.5076, 0.1706, 0.6579], ["O", "2a", 0.0966, 0.4379, 0.7909], ["O", "2a", 0.1034, 0.7951, 0.0197], ["O", "2a", 0.3455, 0.1961, 0.9817], ["O", "2a", 0.4598, 0.8894, 0.1584]], "relaxed_in": "r²SCAN+rVV10", "starting_structure": "a measured one from the Crystallography Open Database"}, "values": {"sites": {"C1": {"Vzz_1e21_V_per_m2": -3.44, "asymmetry": 0.44}, "C2": {"Vzz_1e21_V_per_m2": 2.32, "asymmetry": 0.15}, "C3": {"Vzz_1e21_V_per_m2": 2.07, "asymmetry": 0.19}, "C4": {"Vzz_1e21_V_per_m2": 2.26, "asymmetry": 0.09}, "C5": {"Vzz_1e21_V_per_m2": -3.31, "asymmetry": 0.49}, "C6": {"Vzz_1e21_V_per_m2": 2.04, "asymmetry": 0.2}, "C7": {"Vzz_1e21_V_per_m2": 4.11, "asymmetry": 0.78}, "C8": {"Vzz_1e21_V_per_m2": 1.27, "asymmetry": 0.07}, "C9": {"Vzz_1e21_V_per_m2": 3.7, "asymmetry": 0.34}, "H1": {"Vzz_1e21_V_per_m2": 2.88, "asymmetry": 0.06, "isotope": "2H", "quadrupole_coupling_size_MHz": 0.199, "highest_NQR_line_MHz": 0.153}, "H2": {"Vzz_1e21_V_per_m2": 2.7, "asymmetry": 0.11, "isotope": "2H", "quadrupole_coupling_size_MHz": 0.186, "highest_NQR_line_MHz": 0.145}, "H3": {"Vzz_1e21_V_per_m2": 2.8, "asymmetry": 0.03, "isotope": "2H", "quadrupole_coupling_size_MHz": 0.194, "highest_NQR_line_MHz": 0.147}, "H4": {"Vzz_1e21_V_per_m2": 2.85, "asymmetry": 0.08, "isotope": "2H", "quadrupole_coupling_size_MHz": 0.197, "highest_NQR_line_MHz": 0.152}, "H5": {"Vzz_1e21_V_per_m2": 2.81, "asymmetry": 0.18, "isotope": "2H", "quadrupole_coupling_size_MHz": 0.194, "highest_NQR_line_MHz": 0.154}, "H6": {"Vzz_1e21_V_per_m2": 2.83, "asymmetry": 0.09, "isotope": "2H", "quadrupole_coupling_size_MHz": 0.196, "highest_NQR_line_MHz": 0.151}, "H7": {"Vzz_1e21_V_per_m2": 2.57, "asymmetry": 0.06, "isotope": "2H", "quadrupole_coupling_size_MHz": 0.178, "highest_NQR_line_MHz": 0.136}, "H8": {"Vzz_1e21_V_per_m2": 2.89, "asymmetry": 0.04, "isotope": "2H", "quadrupole_coupling_size_MHz": 0.2, "highest_NQR_line_MHz": 0.152}, "H9": {"Vzz_1e21_V_per_m2": 2.77, "asymmetry": 0.04, "isotope": "2H", "quadrupole_coupling_size_MHz": 0.191, "highest_NQR_line_MHz": 0.146}, "H10": {"Vzz_1e21_V_per_m2": 2.94, "asymmetry": 0.11, "isotope": "2H", "quadrupole_coupling_size_MHz": 0.203, "highest_NQR_line_MHz": 0.158}, "O1": {"Vzz_1e21_V_per_m2": 14.5, "asymmetry": 0.85, "Vzz_axis": "at 48° to the line to its nearest atom, an H", "isotope": "17O", "quadrupole_coupling_size_MHz": 8.97, "highest_NQR_line_MHz": 2.43}, "O2": {"Vzz_1e21_V_per_m2": 12.8, "asymmetry": 0.12, "Vzz_axis": "at 41° to the line to its nearest atom, an H", "isotope": "17O", "quadrupole_coupling_size_MHz": 7.92, "highest_NQR_line_MHz": 2.37}, "O3": {"Vzz_1e21_V_per_m2": 18.0, "asymmetry": 0.8, "Vzz_axis": "at 32° to its shortest bond (to C)", "isotope": "17O", "quadrupole_coupling_size_MHz": 11.1, "highest_NQR_line_MHz": 3.03}, "O4": {"Vzz_1e21_V_per_m2": -13.1, "asymmetry": 0.28, "Vzz_axis": "at 87° to its shortest bond (to C)", "isotope": "17O", "quadrupole_coupling_size_MHz": 8.09, "highest_NQR_line_MHz": 2.39}}}, "ground_state": {"method": "r²SCAN+rVV10", "program": "dft", "energy_above_hull_meV_per_atom": 196, "magnetic_order": "none"}, "notes_on_the_results": {"notes": ["By Löwdin's projections, O1's p orbital along the axis of Vzz holds 1.35 electrons, and the two across it 1.76 each on average; O3's p orbital along the axis of Vzz holds 1.24 electrons, and the two across it 1.74 each on average; O4's p orbital along the axis of Vzz holds 1.80 electrons, and the two across it 1.49 each on average. These counts move charge from anions to cations, so they compare only between sites with like neighbours, and to about 0.03 electron. In our tests such counts followed large changes of a gradient, but not always those of about 10%.", "Where the asymmetry is near 1, Vzz's sign and axis say little.", "The remaining notes are on the crystal's structure and ground state.", "Its volume ends 8% smaller than in the measured structure from which it began. The calculation leaves out thermal and zero-point expansion."]}, "run_times": {"this_property": ["r²SCAN+rVV10 single point with electric field gradients (46 atoms, 96 k-points): 11 s on 16 vCPUs (AMD EPYC).", "r²SCAN+rVV10 single point (46 atoms, 96 k-points): 50 s on 16 vCPUs (Intel Xeon).", "Together these used 16 vCPU-minutes."]}}